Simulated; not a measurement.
{"formula": "SrO", "space_group": "Fm-3m", "property": "the elastic constants, and the bulk, shear and Young's moduli", "method": {"name": "small strains, starting from the crystal as relaxed in rVV10", "program": "VASP 6.6.1", "run_in": "rVV10", "as_run": ["VASP strained the relaxed crystal, in rVV10."], "in_general": "The cell is strained slightly along each independent direction, its atoms are relaxed, and the elastic constants are read from the stresses, in the ground state's own method and magnetic order. The moduli are Hill's means for a dense polycrystal at 0 K. They say how a perfect crystal gives at first, and nothing of when it yields or breaks. Our DFT code, VASP or ABINIT gives the forces and stresses, and our own scripts fit the constants to them. Outside our DFT code they also relax the atoms, and they correct VASP's stress for its cutoff."}, "notes": ["VASP strained the relaxed crystal, in rVV10."], "structure": {"cell": {"a": 5.197}, "sites": [["Sr", "4a", 0, 0, 0], ["O", "4b", 0.5, 0.5, 0.5]], "relaxed_in": "rVV10", "starting_structure": "a measured one from the Crystallography Open Database"}, "values": {"bulk_modulus_in_GPa": 90, "shear_modulus_in_GPa": 58, "Young's_modulus_in_GPa": 143}, "notes_on_the_results": {"notes": ["Elastic constants in GPa (atoms relaxed under strains of about 1%): C₁₁ = 177, C₁₂ = 46.2, C₄₄ = 53.8.", "A polycrystal, by Hill's mean: bulk modulus 89.7 GPa, shear modulus 58.1 GPa, Young's modulus 143 GPa, Poisson's ratio 0.23."]}, "run_times": {"this_calculation": ["The learned potential PET-OMat, finite-difference Hessian to precondition DFT's relaxation, 2 runs (2 atoms): 1 s each on 4 vCPUs (AMD EPYC).", "VASP, rVV10 relaxation in a fixed cell for the elastic constants, 2 runs (2 atoms, 8×8×8 k-mesh, 1 step): 17 to 32 s each on 16 vCPUs (AMD EPYC).", "Together these used 13 vCPU-minutes."]}}